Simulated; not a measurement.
{"formula": "Cu2ZrSeS2", "space_group": "C2/m", "property": "Bader charges", "method": {"name": "r²SCAN, with Bader's analysis of the density", "program": "our DFT code", "known_error": "In our tests on over 100 crystals, our DFT code's and VASP's mean charges of an element differed by 0.01 e in the median, and by about 0.3 e at most, in perchlorates, where our DFT code's match a calculation with all the electrons."}, "notes": ["Sites are numbered by element in the order of the structure's list, and are given only where an element's atoms differ by 0.05 e or more.", "A Bader charge is not an oxidation state: in a salt it's usually smaller, and in an alloy it also counts how the atoms share the space.", "Our own script averages the atoms' charges, and gives any maximum of the density on a bond between two like atoms of a non-metal or metalloid to those atoms.", "The remaining notes are on the crystal's structure and ground state.", "r²SCAN puts Cu's and Ag's filled d levels too high, so such a compound's gap is typically 0.6 to 1.1 eV too narrow, and can close."], "values": {"mean_charges_e": {"Cu": 0.43, "Zr": 2.02, "Se": -0.98, "S": -0.95}, "charges_of_unlike_sites_e": {"Cu1": 0.47, "Cu2": 0.39, "S1": -1.03, "S2": -0.87}, "mean_basin_volumes_Å3": {"Cu": 13.6, "Zr": 13.0, "Se": 26.4, "S": 27.2}}, "structure": {"cell": {"a": 18.874, "b": 3.809, "c": 6.8, "beta": 98.13}, "sites": [["Cu", "4i", 0.0443, 0, 0.1711], ["Cu", "4i", 0.2931, 0, 0.5617], ["Zr", "4i", 0.3563, 0, 0.9635], ["Se", "4i", 0.2463, 0, 0.2177], ["S", "4i", 0.0801, 0, 0.8468], ["S", "4i", 0.4136, 0, 0.6633]], "relaxed_in": "r²SCAN", "starting_structure": "a calculated one from the Open Quantum Materials Database"}, "ground_state": {"method": "r²SCAN", "program": "our DFT code", "energy_above_hull_meV_per_atom": 2, "magnetic_order": "none"}, "run_times": {"this_property": ["Our DFT code, r²SCAN single point with Bader charges (12 atoms, 160 k-points): 47 s on 4 vCPUs (AMD EPYC)."]}}